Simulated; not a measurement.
{"material": "amorphous Ta₅₇Hf₃₆Si₇ oxide", "nominal_atomic_percent": {"Hf": 10.96, "O": 69.56, "Si": 2.13, "Ta": 17.35}, "how_its_cells_were_made": "The learned potential PET-MAD-S 1.6 cooled 6 melts of about 101 atoms (starting temperature 4400 to 4500 K) at 97 to 99 K/ps, with its pressure corrected to DFT's, to 45% of their starting temperature, and then to 300 K in a few ps. VASP, in r²SCAN+rVV10 without spin, then relaxed each glass's atoms and volume at 0 K. Springs kept the hot anions from pairing. So fast a quench leaves more disorder than a real glass has, and the composition may really crystallise or unmix.", "cell": "Number 1 of 6. One cell's values scatter about the glass's.", "atoms_in_the_cell": {"Hf": 11, "O": 71, "Si": 2, "Ta": 18}, "structure": {"method": "A learned potential's quench, last relaxed in r²SCAN+rVV10 by our DFT code.", "cubic_cell_side_angstrom": 11.086, "positions_angstrom": {"Hf": [[10.54, 7.04, 9.0], [0.29, 8.96, 4.43], [5.53, 10.65, 6.63], [9.63, 4.03, 7.67], [3.22, 1.46, 8.17], [9.31, 2.41, 4.84], [10.85, 6.64, 1.22], [2.46, 1.0, 0.39], [7.64, 0.87, 0.85], [4.38, 0.84, 3.73], [1.64, 2.63, 5.54]], "O": [[0.04, 5.49, 7.47], [3.25, 8.29, 8.85], [6.42, 7.3, 1.46], [6.08, 0.74, 4.98], [5.73, 7.79, 4.07], [0.18, 8.86, 2.23], [8.47, 2.38, 6.75], [5.3, 3.27, 0.79], [1.54, 10.22, 0.35], [3.14, 0.19, 2.15], [0.95, 7.7, 7.75], [3.38, 6.44, 3.61], [10.7, 3.34, 5.99], [0.95, 6.16, 10.22], [4.43, 9.99, 4.82], [6.39, 5.33, 3.28], [3.0, 5.71, 7.48], [2.34, 8.93, 3.6], [10.37, 4.8, 0.68], [3.29, 3.18, 7.17], [1.37, 1.42, 7.19], [8.08, 3.29, 9.09], [9.09, 2.14, 0.28], [8.81, 0.55, 4.21], [7.62, 3.52, 4.43], [1.32, 9.86, 5.82], [0.63, 5.82, 2.86], [4.32, 6.83, 10.93], [7.95, 6.56, 4.82], [5.17, 5.51, 6.0], [8.01, 8.99, 3.26], [10.78, 0.32, 1.93], [5.51, 6.08, 8.6], [4.19, 8.81, 1.57], [9.96, 0.14, 7.34], [9.19, 8.43, 8.18], [1.81, 3.11, 3.41], [1.91, 4.75, 5.24], [8.59, 10.2, 0.87], [3.38, 4.57, 9.63], [4.01, 1.59, 10.28], [8.2, 5.1, 6.8], [1.96, 7.4, 1.03], [10.57, 2.67, 8.92], [7.59, 4.43, 0.84], [0.29, 1.39, 4.46], [6.29, 11.05, 2.42], [10.38, 0.02, 10.19], [5.23, 1.25, 7.73], [9.11, 6.8, 2.16], [9.43, 5.4, 9.38], [6.56, 1.43, 10.34], [9.96, 3.09, 2.99], [4.97, 2.73, 3.27], [6.14, 3.49, 6.8], [1.29, 2.35, 1.01], [10.4, 8.16, 10.85], [7.53, 2.16, 2.31], [1.02, 10.15, 8.58], [5.76, 8.79, 10.47], [5.73, 8.86, 7.6], [5.51, 3.36, 9.1], [7.38, 0.15, 7.66], [3.11, 7.81, 6.13], [3.16, 1.42, 5.08], [0.64, 7.19, 5.07], [1.75, 1.22, 9.61], [3.54, 10.63, 7.47], [9.74, 9.27, 5.49], [7.22, 9.68, 5.72], [2.72, 4.78, 1.35]], "Si": [[5.34, 2.52, 10.47], [5.23, 7.94, 0.67]], "Ta": [[8.97, 3.95, 10.85], [5.03, 7.86, 8.95], [3.98, 8.11, 4.48], [0.29, 2.0, 2.63], [2.1, 9.3, 7.44], [7.33, 10.6, 3.97], [4.59, 4.61, 7.69], [1.51, 6.22, 6.5], [7.5, 7.17, 3.07], [2.3, 9.09, 1.71], [2.19, 5.03, 3.22], [6.95, 5.04, 5.43], [10.41, 10.0, 0.6], [2.71, 5.74, 10.83], [6.39, 3.61, 2.42], [0.06, 0.92, 8.63], [8.77, 9.8, 6.99], [6.99, 2.17, 7.95]]}}, "density": {"method": "The volume that VASP's r²SCAN+rVV10 gave after the learned potential's quench.", "known_error": "It was 4% from the measured density (root mean square) in 45 oxide glasses and dense films.", "g_per_cm3": 7.82}, "thermal_conductivity": {"method": "Calculated by the harmonic theory of Allen and Feldman, in r²SCAN+rVV10 without spin, by our plane-wave PAW DFT code. That relaxed the cell's atoms again at its volume, to 0.003 eV/Å, and found its force constants by perturbation theory, at 500 eV and Γ. They were interpolated to 4×4×4 wavevectors, with the long-ranged forces of the Born charges. A mode's diffusivity sums its couplings to the others by the heat flux, and we gave that sum's delta function a Gaussian's standard deviation of 1.1 meV, which is four spacings of the lower half of the modes. The modes have Bose–Einstein statistics, and the structure is frozen at every temperature. Anharmonicity, the long free paths of sound waves, any electrons' heat and a film's interfaces are left out.", "known_error": "It usually reads low, and it failed its check on films. For about 55 bulk oxide glasses at room temperature, it gave a median 0.8 of the measured value, and 0.65 to 1.1 for eight in ten. About a quarter of those were measured as diffusivities, which we multiplied by our own heat capacities. For 19 oxide and nitride films the median was 0.8 too, but that range was 0.5 to 1.6, and it predicted the changes between one laboratory's films no better than assuming none. In–Zn and In–Ga–Zn oxides read 0.45 to 0.75, and no oxide of Hf or Zr could be checked. Other temperatures are nearly unchecked, and the cold values can be much lower still, as Si₃N₄'s was at 100 K.", "at_300_k_w_per_m_k": 0.692, "along_x_y_and_z_at_300_k_w_per_m_k": [0.684, 0.667, 0.726], "by_temperature_w_per_m_k": {"100 K": 0.358, "150 K": 0.483, "200 K": 0.574, "250 K": 0.642, "300 K": 0.692, "400 K": 0.759, "500 K": 0.799, "600 K": 0.823}}, "dielectric_response": {"method": "Perturbation theory in r²SCAN+rVV10 by our DFT code, on a shifted 2×2×2 mesh, with the ions' part from the harmonic modes at Γ. One soft mode can dominate that part in a cell.", "known_error": "These weren't themselves checked against measurements. In 356 oxide cells both constants were a median 2% above those of a method in VASP, whose static constant erred by about 25% against measured oxides. That one was 1.6 to 1.8 times too high for five of nine films with much La or Zr, and only 0.4 to 0.6 of the four highest measured constants, those of Nb₂O₅, SrTa₂O₆, LaLuO₃ and a bismuth borate.", "electronic_dielectric_constant": 4.15, "static_dielectric_constant": 17.1, "mean_born_charges_e": {"Hf": 5.18, "O": -2.41, "Si": 3.75, "Ta": 5.94}}, "run_times": ["r²SCAN+rVV10 relaxation, perturbation theory with a field and Allen–Feldman sums in our DFT code (102 atoms): 701 s on 16 vCPUs (AMD EPYC)."]}